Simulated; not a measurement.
{"formula": "Pb2HIO6", "space_group": "P1", "property": "band gap", "method": {"name": "HSE06, without phonons or spin–orbit coupling, but for the values that name the coupling", "program": "dft", "known_error": "In our tests on ten halides of Tl or Pb, HSE06 without spin–orbit coupling missed the measured gap by 0.3 eV on average, either way."}, "notes": ["The change that spin–orbit coupling makes to the gap is from HSE06 made self-consistent with it.", "In our tests on five halides of Tl or Pb, HSE06's gap with the coupling was 0.4 to 1.0 eV narrower than the measured one.", "Coordinates of k are in the reciprocal axes of the conventional cell."], "structure": {"cell": {"a": 5.502, "b": 5.826, "c": 5.92, "alpha": 61.74, "beta": 62.63, "gamma": 64.14}, "sites": [["Pb", "1a", 0, 0, 0], ["Pb", "1a", 0.4646, 0.5318, 0.4948], ["H", "1a", 0.6634, 0.5898, 0.9014], ["I", "1a", 0.275, 0.3155, 0.1517], ["O", "1a", 0.0512, 0.5481, 0.3554], ["O", "1a", 0.0523, 0.525, 0.9182], ["O", "1a", 0.0815, 0.0584, 0.3615], ["O", "1a", 0.4815, 0.6169, 0.8881], ["O", "1a", 0.5261, 0.1376, 0.8997], ["O", "1a", 0.5406, 0.1582, 0.3313]], "relaxed_in": "r²SCAN", "starting_structure": "a calculated one from the Alexandria database"}, "values": {"band_gap_eV": 4.08, "gap_type": "indirect", "valence_top_at": "zone-boundary point k = (0, 0.5, 0.5)", "conduction_bottom_at": "Γ", "least_direct_gap_eV": 4.32, "least_direct_gap_at": "zone-boundary point k = (0.5, 0.5, 0)", "band_gap_with_spin_orbit_eV": 3.9, "least_direct_gap_with_spin_orbit_eV": 4.05}, "ground_state": {"method": "r²SCAN", "program": "dft", "energy_above_hull_meV_per_atom": 23, "band_gap_eV": 3.17, "band_gap_with_spin_orbit_eV": 3.16, "magnetic_order": "none"}, "run_times": {"this_property": ["HSE06 single point with band energies, 2 runs (10 atoms): 10 s (3×3×3 k-mesh, bands at 2 k-points) and 14 s (48 k-points, bands at 4 k-points) on 16 vCPUs (Intel Xeon).", "HSE06+SOC single point with band energies (10 atoms, 3×3×3 k-mesh, bands at 2 k-points): 1.7 min on 16 vCPUs (Intel Xeon).", "Together these used 33 vCPU-minutes."]}}